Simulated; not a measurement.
{"formula": "WO(P2O7)", "space_group": "C2/m", "property": "shifts of the vibrations at Γ with pressure", "method": {"name": "harmonic modes at Γ, from force constants by displacements in r²SCAN+rVV10, in cells with 2% less and more volume, with the shape and atoms relaxed", "program": "The DFT code, with our own scripts for the modes and their slopes", "known_error": "In our tests on 14 insulators without moments, half of 62 measured slopes, all under 10 cm⁻¹ per GPa, were met within 0.4, and nine in ten within 1.1."}, "notes": ["A Grüneisen parameter is −d ln ν/d ln V, and a slope is that times the frequency over the bulk modulus, both at zero pressure and 0 K.", "In our tests, two codes' Grüneisen parameters differed by up to 0.15 for lines above 170 cm⁻¹, and mostly by up to 0.4 for those from 90 to 150, and none under 90 was compared. For a line near 90 cm⁻¹ that pressure softens fast, they were −5.9 and −4.4.", "Polar modes are taken at their transverse frequencies.", "The cell's angles change too, so the axes' changes needn't add up to the volume's.", "The values leave out spin–orbit coupling.", "The remaining notes are on the crystal's structure and ground state.", "The gap in r²SCAN+rVV10 is typically 20 to 30% too narrow, by our tests."], "values": {"highest_mode_slope_cm-1_per_GPa": 1.9, "highest_mode_gruneisen_parameter": 0.04, "least_gruneisen_parameter_of_modes_from_50_cm-1": -0.1, "modes": [{"frequency_cm-1": 69, "symmetry": "Bg", "allowed_in": "Raman", "gruneisen_parameter": -0.1, "slope_cm-1_per_GPa": -0.2, "kinetic_energy_and_motion": "W 57%, O 32%"}, {"frequency_cm-1": 72, "symmetry": "Ag", "allowed_in": "Raman", "gruneisen_parameter": 1.7, "slope_cm-1_per_GPa": 4.2, "kinetic_energy_and_motion": "O 68%, P 18%; turns P₂O₇ groups"}, {"frequency_cm-1": 79, "symmetry": "Ag", "allowed_in": "Raman", "gruneisen_parameter": 2.0, "slope_cm-1_per_GPa": 5.4, "kinetic_energy_and_motion": "W 57%, O 29%"}, {"frequency_cm-1": 98, "symmetry": "Au", "allowed_in": "infrared", "gruneisen_parameter": 1.6, "slope_cm-1_per_GPa": 5.3, "kinetic_energy_and_motion": "O 88%; turns P₂O₇ groups"}, {"frequency_cm-1": 99, "symmetry": "Bg", "allowed_in": "Raman", "gruneisen_parameter": 1.1, "slope_cm-1_per_GPa": 3.7, "kinetic_energy_and_motion": "O 89%; turns P₂O₇ groups"}, {"frequency_cm-1": 121, "symmetry": "Bg", "allowed_in": "Raman", "gruneisen_parameter": 0.3, "slope_cm-1_per_GPa": 1.2, "kinetic_energy_and_motion": "O 87%; turns P₂O₇ groups"}, {"frequency_cm-1": 141, "symmetry": "Ag", "allowed_in": "Raman", "gruneisen_parameter": 0.8, "slope_cm-1_per_GPa": 3.9, "kinetic_energy_and_motion": "W 65%, O 32%"}, {"frequency_cm-1": 147, "symmetry": "Bu", "allowed_in": "infrared", "gruneisen_parameter": -0.1, "slope_cm-1_per_GPa": -0.4, "kinetic_energy_and_motion": "O 86%; bends P₂O₇ groups"}, {"frequency_cm-1": 149, "symmetry": "Au", "allowed_in": "infrared", "gruneisen_parameter": 0.2, "slope_cm-1_per_GPa": 0.9, "kinetic_energy_and_motion": "O 94%"}, {"frequency_cm-1": 173, "symmetry": "Bu", "allowed_in": "infrared", "gruneisen_parameter": 1.35, "slope_cm-1_per_GPa": 8.1, "kinetic_energy_and_motion": "O 64%, P 26%"}, {"frequency_cm-1": 177, "symmetry": "Ag", "allowed_in": "Raman", "gruneisen_parameter": 0.17, "slope_cm-1_per_GPa": 1.1, "kinetic_energy_and_motion": "O 81%; bends P₂O₇ groups"}, {"frequency_cm-1": 199, "symmetry": "Bg", "allowed_in": "Raman", "gruneisen_parameter": 0.12, "slope_cm-1_per_GPa": 0.8, "kinetic_energy_and_motion": "O 92%; bends P₂O₇ groups"}, {"frequency_cm-1": 202, "symmetry": "Au", "allowed_in": "infrared", "gruneisen_parameter": 0.23, "slope_cm-1_per_GPa": 1.6, "kinetic_energy_and_motion": "O 95%"}, {"frequency_cm-1": 231, "symmetry": "Bg", "allowed_in": "Raman", "gruneisen_parameter": 0.35, "slope_cm-1_per_GPa": 2.8, "kinetic_energy_and_motion": "O 88%; bends P₂O₇ groups"}, {"frequency_cm-1": 239, "symmetry": "Bu", "allowed_in": "infrared", "gruneisen_parameter": 0.1, "slope_cm-1_per_GPa": 0.8, "kinetic_energy_and_motion": "O 72%, W 20%"}, {"frequency_cm-1": 240, "symmetry": "Au", "allowed_in": "infrared", "gruneisen_parameter": 0.2, "slope_cm-1_per_GPa": 1.7, "kinetic_energy_and_motion": "O 74%, W 23%"}, {"frequency_cm-1": 243, "symmetry": "Ag", "allowed_in": "Raman", "gruneisen_parameter": 0.22, "slope_cm-1_per_GPa": 1.9, "kinetic_energy_and_motion": "O 70%, P 17%"}, {"frequency_cm-1": 244, "symmetry": "Bu", "allowed_in": "infrared", "gruneisen_parameter": 0.33, "slope_cm-1_per_GPa": 2.8, "kinetic_energy_and_motion": "O 65%, W 27%"}, {"frequency_cm-1": 250, "symmetry": "Ag", "allowed_in": "Raman", "gruneisen_parameter": 0.41, "slope_cm-1_per_GPa": 3.5, "kinetic_energy_and_motion": "O 73%, P 22%; shifts P₂O₇ groups"}, {"frequency_cm-1": 269, "symmetry": "Au", "allowed_in": "infrared", "gruneisen_parameter": 0.88, "slope_cm-1_per_GPa": 8.1, "kinetic_energy_and_motion": "O 93%; bends P₂O₇ groups"}, {"frequency_cm-1": 272, "symmetry": "Bg", "allowed_in": "Raman", "gruneisen_parameter": 0.43, "slope_cm-1_per_GPa": 4.0, "kinetic_energy_and_motion": "O 84%"}, {"frequency_cm-1": 291, "symmetry": "Bu", "allowed_in": "infrared", "gruneisen_parameter": 0.38, "slope_cm-1_per_GPa": 3.9, "kinetic_energy_and_motion": "O 81%"}, {"frequency_cm-1": 293, "symmetry": "Bg", "allowed_in": "Raman", "gruneisen_parameter": 0.61, "slope_cm-1_per_GPa": 6.2, "kinetic_energy_and_motion": "O 87%"}, {"frequency_cm-1": 293, "symmetry": "Au", "allowed_in": "infrared", "gruneisen_parameter": 0.13, "slope_cm-1_per_GPa": 1.3, "kinetic_energy_and_motion": "O 91%"}, {"frequency_cm-1": 323, "symmetry": "Ag", "allowed_in": "Raman", "gruneisen_parameter": 0.62, "slope_cm-1_per_GPa": 7.0, "kinetic_energy_and_motion": "O 76%, P 16%"}, {"frequency_cm-1": 355, "symmetry": "Bu", "allowed_in": "infrared", "gruneisen_parameter": 0.25, "slope_cm-1_per_GPa": 3.1, "kinetic_energy_and_motion": "O 83%; bends P₂O₇ groups"}, {"frequency_cm-1": 363, "symmetry": "Ag", "allowed_in": "Raman", "gruneisen_parameter": 0.24, "slope_cm-1_per_GPa": 3.0, "kinetic_energy_and_motion": "O 87%; bends P₂O₇ groups"}, {"frequency_cm-1": 374, "symmetry": "Au", "allowed_in": "infrared", "gruneisen_parameter": 0.29, "slope_cm-1_per_GPa": 3.7, "kinetic_energy_and_motion": "O 98%; bends P₂O₇ groups"}, {"frequency_cm-1": 387, "symmetry": "Bg", "allowed_in": "Raman", "gruneisen_parameter": 0.1, "slope_cm-1_per_GPa": 1.4, "kinetic_energy_and_motion": "O 99%; bends P₂O₇ groups"}, {"frequency_cm-1": 401, "symmetry": "Au", "allowed_in": "infrared", "gruneisen_parameter": 0.11, "slope_cm-1_per_GPa": 1.6, "kinetic_energy_and_motion": "O 92%; bends P₂O₇ groups"}, {"frequency_cm-1": 437, "symmetry": "Ag", "allowed_in": "Raman", "gruneisen_parameter": 0.05, "slope_cm-1_per_GPa": 0.8, "kinetic_energy_and_motion": "O 91%; bends P₂O₇ groups"}, {"frequency_cm-1": 445, "symmetry": "Bg", "allowed_in": "Raman", "gruneisen_parameter": 0.1, "slope_cm-1_per_GPa": 1.6, "kinetic_energy_and_motion": "O 98%; bends P₂O₇ groups"}, {"frequency_cm-1": 445, "symmetry": "Bu", "allowed_in": "infrared", "gruneisen_parameter": 0.06, "slope_cm-1_per_GPa": 0.9, "kinetic_energy_and_motion": "O 90%; bends P₂O₇ groups"}, {"frequency_cm-1": 452, "symmetry": "Bu", "allowed_in": "infrared", "gruneisen_parameter": 0.08, "slope_cm-1_per_GPa": 1.3, "kinetic_energy_and_motion": "O 50%, P 49%; bends P₂O₇ groups"}, {"frequency_cm-1": 465, "symmetry": "Ag", "allowed_in": "Raman", "gruneisen_parameter": 0.04, "slope_cm-1_per_GPa": 0.6, "kinetic_energy_and_motion": "O 52%, P 45%; bends P₂O₇ groups"}, {"frequency_cm-1": 473, "symmetry": "Ag", "allowed_in": "Raman", "gruneisen_parameter": 0.17, "slope_cm-1_per_GPa": 2.7, "kinetic_energy_and_motion": "O 97%; bends P₂O₇ groups"}, {"frequency_cm-1": 477, "symmetry": "Bu", "allowed_in": "infrared", "gruneisen_parameter": 0.17, "slope_cm-1_per_GPa": 2.9, "kinetic_energy_and_motion": "O 96%; bends P₂O₇ groups"}, {"frequency_cm-1": 537, "symmetry": "Bu", "allowed_in": "infrared", "gruneisen_parameter": -0.02, "slope_cm-1_per_GPa": -0.4, "kinetic_energy_and_motion": "O 67%, P 29%; bends P₂O₇ groups"}, {"frequency_cm-1": 551, "symmetry": "Ag", "allowed_in": "Raman", "gruneisen_parameter": 0.17, "slope_cm-1_per_GPa": 3.2, "kinetic_energy_and_motion": "O 66%, P 30%; bends P₂O₇ groups"}, {"frequency_cm-1": 570, "symmetry": "Bg", "allowed_in": "Raman", "gruneisen_parameter": 0.04, "slope_cm-1_per_GPa": 0.7, "kinetic_energy_and_motion": "P 55%, O 45%; bends P₂O₇ groups"}, {"frequency_cm-1": 571, "symmetry": "Au", "allowed_in": "infrared", "gruneisen_parameter": 0.07, "slope_cm-1_per_GPa": 1.4, "kinetic_energy_and_motion": "P 55%, O 45%; bends P₂O₇ groups"}, {"frequency_cm-1": 596, "symmetry": "Bu", "allowed_in": "infrared", "gruneisen_parameter": 0.01, "slope_cm-1_per_GPa": 0.2, "kinetic_energy_and_motion": "O 62%, P 38%; bends P₂O₇ groups"}, {"frequency_cm-1": 606, "symmetry": "Ag", "allowed_in": "Raman", "gruneisen_parameter": 0.1, "slope_cm-1_per_GPa": 2.1, "kinetic_energy_and_motion": "O 68%, P 32%; bends P₂O₇ groups"}, {"frequency_cm-1": 607, "symmetry": "Au", "allowed_in": "infrared", "gruneisen_parameter": 0.08, "slope_cm-1_per_GPa": 1.6, "kinetic_energy_and_motion": "O 52%, P 41%; bends P₂O₇ groups"}, {"frequency_cm-1": 611, "symmetry": "Bg", "allowed_in": "Raman", "gruneisen_parameter": 0.02, "slope_cm-1_per_GPa": 0.5, "kinetic_energy_and_motion": "O 52%, P 41%; bends P₂O₇ groups"}, {"frequency_cm-1": 744, "symmetry": "Ag", "allowed_in": "Raman", "gruneisen_parameter": 0.03, "slope_cm-1_per_GPa": 0.7, "kinetic_energy_and_motion": "P 68%, O 32%; stretches P–O symmetrically"}, {"frequency_cm-1": 745, "symmetry": "Bu", "allowed_in": "infrared", "gruneisen_parameter": 0.07, "slope_cm-1_per_GPa": 1.9, "kinetic_energy_and_motion": "P 67%, O 32%; stretches P–O symmetrically"}, {"frequency_cm-1": 883, "symmetry": "Au", "allowed_in": "infrared", "gruneisen_parameter": 0.26, "slope_cm-1_per_GPa": 7.9, "kinetic_energy_and_motion": "O 76%, P 24%; stretches P–O antisymmetrically"}, {"frequency_cm-1": 883, "symmetry": "Bg", "allowed_in": "Raman", "gruneisen_parameter": 0.26, "slope_cm-1_per_GPa": 7.9, "kinetic_energy_and_motion": "O 76%, P 24%; stretches P–O antisymmetrically"}, {"frequency_cm-1": 948, "symmetry": "Bu", "allowed_in": "infrared", "gruneisen_parameter": 0.21, "slope_cm-1_per_GPa": 6.9, "kinetic_energy_and_motion": "O 83%, P 16%; stretches P–O"}, {"frequency_cm-1": 948, "symmetry": "Ag", "allowed_in": "Raman", "gruneisen_parameter": 0.21, "slope_cm-1_per_GPa": 6.8, "kinetic_energy_and_motion": "O 84%, P 16%; stretches P–O"}, {"frequency_cm-1": 967, "symmetry": "Bg", "allowed_in": "Raman", "gruneisen_parameter": 0.23, "slope_cm-1_per_GPa": 7.8, "kinetic_energy_and_motion": "O 69%, P 31%; stretches P–O antisymmetrically"}, {"frequency_cm-1": 969, "symmetry": "Au", "allowed_in": "infrared", "gruneisen_parameter": 0.24, "slope_cm-1_per_GPa": 8.0, "kinetic_energy_and_motion": "O 68%, P 32%; stretches P–O antisymmetrically"}, {"frequency_cm-1": 1023, "symmetry": "Bu", "allowed_in": "infrared", "gruneisen_parameter": 0.18, "slope_cm-1_per_GPa": 6.3, "kinetic_energy_and_motion": "O 91%; stretches W–O"}, {"frequency_cm-1": 1030, "symmetry": "Ag", "allowed_in": "Raman", "gruneisen_parameter": 0.12, "slope_cm-1_per_GPa": 4.4, "kinetic_energy_and_motion": "O 91%; stretches W–O"}, {"frequency_cm-1": 1132, "symmetry": "Bu", "allowed_in": "infrared", "gruneisen_parameter": 0.11, "slope_cm-1_per_GPa": 4.5, "kinetic_energy_and_motion": "O 92%; stretches P–O"}, {"frequency_cm-1": 1138, "symmetry": "Ag", "allowed_in": "Raman", "gruneisen_parameter": 0.11, "slope_cm-1_per_GPa": 4.5, "kinetic_energy_and_motion": "O 95%; stretches P–O"}, {"frequency_cm-1": 1149, "symmetry": "Bu", "allowed_in": "infrared", "gruneisen_parameter": 0.11, "slope_cm-1_per_GPa": 4.5, "kinetic_energy_and_motion": "O 89%; stretches P–O"}, {"frequency_cm-1": 1152, "symmetry": "Ag", "allowed_in": "Raman", "gruneisen_parameter": 0.12, "slope_cm-1_per_GPa": 4.6, "kinetic_energy_and_motion": "O 81%, P 19%; stretches P–O"}, {"frequency_cm-1": 1205, "symmetry": "Ag", "allowed_in": "Raman", "gruneisen_parameter": 0.08, "slope_cm-1_per_GPa": 3.3, "kinetic_energy_and_motion": "O 70%, P 29%; stretches P–O"}, {"frequency_cm-1": 1248, "symmetry": "Bu", "allowed_in": "infrared", "gruneisen_parameter": 0.04, "slope_cm-1_per_GPa": 1.6, "kinetic_energy_and_motion": "O 66%, P 34%; stretches P–O antisymmetrically"}, {"frequency_cm-1": 1308, "symmetry": "Bu", "allowed_in": "infrared", "gruneisen_parameter": -0.01, "slope_cm-1_per_GPa": -0.7, "kinetic_energy_and_motion": "O 61%, P 39%; stretches P–O antisymmetrically"}, {"frequency_cm-1": 1309, "symmetry": "Ag", "allowed_in": "Raman", "gruneisen_parameter": 0.04, "slope_cm-1_per_GPa": 1.9, "kinetic_energy_and_motion": "O 57%, P 43%; stretches P–O antisymmetrically"}], "bulk_modulus_GPa": 29, "percent_change_of_axes_for_1_percent_of_volume": {"a": 0.91, "b": 0.04, "c": 0.01}}, "structure": {"cell": {"a": 15.392, "b": 5.148, "c": 6.901, "beta": 102.55}, "sites": [["W", "4i", 0.0996, 0, 0.2943], ["P", "4i", 0.3365, 0, 0.9531], ["P", "4i", 0.3406, 0, 0.3866], ["O", "4i", 0.0126, 0, 0.7554], ["O", "4i", 0.2424, 0, 0.3611], ["O", "4i", 0.24, 0, 0.8814], ["O", "4i", 0.3733, 0, 0.1872], ["O", "8j", 0.112, 0.2648, 0.1089], ["O", "8j", 0.1142, 0.2621, 0.5012]], "relaxed_in": "r²SCAN+rVV10", "starting_structure": "a calculated one from the Materials Project"}, "ground_state": {"method": "r²SCAN+rVV10", "program": "dft", "energy_above_hull_meV_per_atom": 0, "magnetic_order": "none"}, "notes_on_the_results": {"notes": ["A separate calculation of its harmonic spectrum, by frozen waves, found no imaginary mode at its own wavevectors."]}, "run_times": {"this_property": ["r²SCAN+rVV10 relaxation in a fixed cell, 9 runs (22 atoms, 144 k-points): from 13 s (2 steps) to 28 s (7 steps) on 16 vCPUs (AMD EPYC), summing to 3.0 min.", "r²SCAN+rVV10 finite-difference Γ-point phonons with their ground state, 3 runs (22 atoms, 72 k-points): 2.8 to 3.6 min each on 16 vCPUs (AMD EPYC), summing to 9.5 min.", "Together these used 3.3 vCPU-hours."]}}